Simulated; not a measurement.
{"material": "monolayer PtS₂ on ZrTe₂", "family": "contacts to monolayer semiconductors", "design": {"channel": "PtS2", "contact": "ZrTe2", "face": null}, "system": "monolayer PtS₂ on ZrTe₂", "channel": "PtS₂", "contact": "ZrTe₂", "contact_structure": "1T", "contact_face": "(0001)", "method": "One unstrained sheet on a slab of the contact, relaxed in r²SCAN+rVV10 by our DFT code, with 0.1 eV of Gaussian smearing, from a structure that the learned potential PET-MAD had chosen and relaxed. The free sheet's HSE06 band edges, with spin–orbit shifts from r²SCAN in VASP, are placed by the electrostatic potential at the sheet's innermost atoms. The values are the cells' weighted mean.", "check_against_measurements": {"summary": "Against published spectra of 18 monolayers on clean conductors (such as those of Bruix et al.), hole barriers were 0.20 eV off (root mean square, and 0.64 at worst), and the change from one channel to another 0.13 eV off, while three monolayer transistors' electron barriers (Xing et al. and Liu et al.) were 0.16 to 0.63 eV under the calculated ones. The change from one contact to another is much less sure: in those spectra it was 0.23 eV off, no better than predicting no change (0.20), and in devices, mostly of thicker flakes that were calculated as one sheet, it was 0.34 eV off against 0.42, a gain that rests on one laboratory's series, with only 5 of 14 large calculated changes measured at half their size or more. One more measured contact gave no result, as its relaxation didn't settle. A later comparison, with one spectrum each of MoSSe, WSSe, PtTe₂, phosphorene, arsenene and PbI₂ (such as that of Sakano et al.), was worse: their hole barriers were 0.38 eV off (0.73 for phosphorene), and a change of channel 0.41 eV, against 0.73 for predicting none. Beyond those, only the dichalcogenides of Mo and W, PtSe₂, InSe and GaSe were compared. The other properties, the metallic compounds and most of the other contacts weren't.", "properties": {"electron barrier": {"bar": "missed, with an error of 0.23 eV in a change of contact in spectra, against 0.20 for predicting no change, though it met the bar in devices and, over all the spectra, for a change of channel", "least_change_taken_as_resolved": "0.45 eV"}, "hole barrier": {"bar": "missed, with an error of 0.23 eV in a change of contact in spectra, against 0.20 for predicting no change, though it met the bar in devices and, over all the spectra, for a change of channel", "least_change_taken_as_resolved": "0.45 eV"}}, "failed": {"a barrier's change between two contacts, against spectra": "an error in a change of 0.23 eV, against a bar of 0.40 and 0.20 for predicting no change, though it beat that against devices"}}, "limits": "This is an ideal, clean and static contact to an undoped sheet, unlike a metal that is evaporated straight onto one. The free sheet's edges are moved rigidly, which leaves out the contact's screening of the gap and the mixing of their states. Barriers read from transistors can be far lower. Only pure Fe, Co and Ni have spin, and no charge density wave is looked for, though a contact's free top layer can relax into one. The sheet can shift one thin slab's work function by up to about 0.3 eV.", "definitions": "The electron barrier is the sheet's conduction edge less the Fermi level, and the hole barrier the Fermi level less its valence edge. The spacing is between the two facing planes of atoms. The work of separation parts the two without letting either relax.", "free_sheet": {"structure": "1T", "lattice_A": [3.523, 3.523], "ionisation_energy_eV": 6.964, "electron_affinity_eV": 4.313}, "values": {"electron_barrier_eV": 0.788, "hole_barrier_eV": 1.862, "work_function_of_slab_underside_eV": 5.037, "vacuum_level_change_on_adding_sheet_eV": 0.065, "rigid_work_of_separation_J_per_m2": 0.247, "spacing_between_outer_planes_A": 3.47}, "cells": [{"contact_thickness": "2 layers", "contact_strains": [0.001, 0.001], "area_A2": 96.75, "weight": 1, "values": {"electron_barrier_eV": 0.788, "hole_barrier_eV": 1.862, "work_function_of_slab_underside_eV": 5.037, "vacuum_level_change_on_adding_sheet_eV": 0.065, "rigid_work_of_separation_J_per_m2": 0.247, "spacing_between_outer_planes_A": 3.47}, "largest_force_eV_per_A": 0.02, "structure_from_learned_potential": {"cell_A": [[10.57, 0.0, 0.0], [-5.285, 9.154, 0.0], [0.0, 0.0, 30.357]], "symbols": ["Pt", "S", "S", "Pt", "S", "S", "Pt", "S", "S", "Pt", "S", "S", "Pt", "S", "S", "Pt", "S", "S", "Pt", "S", "S", "Pt", "S", "S", "Pt", "S", "S", "Te", "Te", "Te", "Te", "Te", "Te", "Te", "Zr", "Zr", "Zr", "Zr", "Zr", "Zr", "Zr", "Te", "Te", "Te", "Te", "Te", "Te", "Te", "Te", "Te", "Te", "Te", "Te", "Te", "Te", "Zr", "Zr", "Zr", "Zr", "Zr", "Zr", "Zr", "Te", "Te", "Te", "Te", "Te", "Te", "Te"], "positions_A": [[0.922, 3.9, 22.078], [0.916, 5.93, 23.34], [2.68, 4.919, 20.831], [-0.847, 6.952, 22.091], [-0.852, 8.984, 23.357], [0.912, 7.98, 20.877], [-2.599, 10.007, 22.087], [-2.602, 12.048, 23.336], [-0.822, 11.024, 20.867], [4.449, 3.907, 22.084], [4.45, 5.943, 23.33], [6.216, 4.912, 20.826], [2.682, 6.95, 22.09], [2.697, 8.98, 23.356], [4.433, 7.964, 20.833], [0.924, 10.004, 22.122], [0.923, 12.056, 23.352], [2.684, 11.005, 20.868], [7.97, 3.899, 22.083], [7.959, 5.934, 23.33], [9.729, 4.92, 20.831], [6.208, 6.952, 22.07], [6.214, 8.981, 23.331], [7.972, 7.985, 20.834], [4.451, 9.997, 22.087], [4.451, 12.036, 23.336], [6.21, 11.02, 20.829], [0.011, 0.019, 17.461], [3.768, 1.3, 17.44], [0.767, 3.926, 17.457], [-2.251, 6.531, 17.469], [7.55, 2.63, 17.44], [4.53, 5.232, 17.467], [1.534, 7.847, 17.432], [1.516, 1.737, 15.68], [5.29, 3.043, 15.693], [2.278, 5.654, 15.685], [-0.745, 8.269, 15.696], [-1.496, 4.353, 15.689], [6.051, 6.966, 15.713], [8.319, 0.432, 15.689], [-0.749, 2.185, 13.912], [3.03, 3.492, 13.911], [0.007, 6.106, 13.916], [-3.015, 8.71, 13.924], [6.798, 4.806, 13.927], [3.795, 7.414, 13.924], [6.046, 0.875, 13.921], [0.0, 0.0, 10.535], [3.775, 1.308, 10.535], [0.755, 3.923, 10.535], [-2.265, 6.538, 10.535], [7.55, 2.615, 10.535], [4.53, 5.231, 10.535], [1.51, 7.846, 10.535], [1.51, 1.744, 8.769], [5.285, 3.051, 8.769], [2.265, 5.667, 8.769], [-0.755, 8.282, 8.769], [-1.51, 4.359, 8.769], [6.04, 6.974, 8.769], [8.305, 0.436, 8.769], [-0.755, 2.18, 7.0], [3.02, 3.487, 7.0], [0.0, 6.102, 7.0], [-3.02, 8.718, 7.0], [6.795, 4.795, 7.0], [3.775, 7.41, 7.0], [6.04, 0.872, 7.0]]}, "structure_after_dft": {"cell_A": [[10.57, 0.0, 0.0], [-5.285, 9.154, 0.0], [0.0, 0.0, 30.357]], "symbols": ["Pt", "S", "S", "Pt", "S", "S", "Pt", "S", "S", "Pt", "S", "S", "Pt", "S", "S", "Pt", "S", "S", "Pt", "S", "S", "Pt", "S", "S", "Pt", "S", "S", "Te", "Te", "Te", "Te", "Te", "Te", "Te", "Zr", "Zr", "Zr", "Zr", "Zr", "Zr", "Zr", "Te", "Te", "Te", "Te", "Te", "Te", "Te", "Te", "Te", "Te", "Te", "Te", "Te", "Te", "Zr", "Zr", "Zr", "Zr", "Zr", "Zr", "Zr", "Te", "Te", "Te", "Te", "Te", "Te", "Te"], "positions_A": [[0.92, 3.901, 22.095], [0.914, 5.932, 23.348], [2.678, 4.918, 20.845], [-0.846, 6.952, 22.1], [-0.848, 8.983, 23.356], [0.912, 7.976, 20.874], [-2.6, 10.006, 22.1], [-2.6, 12.046, 23.346], [-0.827, 11.024, 20.867], [4.447, 3.906, 22.095], [4.45, 5.941, 23.336], [6.213, 4.911, 20.836], [2.68, 6.95, 22.101], [2.692, 8.979, 23.357], [4.434, 7.965, 20.844], [0.923, 10.003, 22.122], [0.923, 12.05, 23.351], [2.686, 11.005, 20.867], [7.97, 3.899, 22.093], [7.958, 5.932, 23.335], [9.73, 4.918, 20.843], [6.206, 6.951, 22.079], [6.214, 8.977, 23.339], [7.971, 7.982, 20.843], [4.449, 9.998, 22.101], [4.447, 12.033, 23.346], [6.209, 11.021, 20.847], [0.015, 0.014, 17.39], [3.77, 1.299, 17.371], [0.767, 3.921, 17.383], [-2.247, 6.528, 17.392], [7.552, 2.628, 17.373], [4.532, 5.232, 17.397], [1.532, 7.843, 17.365], [1.516, 1.748, 15.598], [5.289, 3.058, 15.616], [2.274, 5.666, 15.606], [-0.748, 8.283, 15.614], [-1.5, 4.362, 15.608], [6.049, 6.978, 15.634], [8.317, 0.442, 15.613], [-0.749, 2.179, 13.834], [3.031, 3.489, 13.834], [0.008, 6.101, 13.838], [-3.013, 8.708, 13.844], [6.798, 4.8, 13.848], [3.793, 7.411, 13.847], [6.048, 0.873, 13.845], [0.0, 0.0, 10.605], [3.775, 1.308, 10.605], [0.755, 3.923, 10.605], [-2.265, 6.538, 10.605], [7.55, 2.615, 10.605], [4.53, 5.231, 10.605], [1.51, 7.846, 10.605], [1.51, 1.744, 8.837], [5.285, 3.051, 8.837], [2.265, 5.667, 8.837], [-0.755, 8.282, 8.837], [-1.51, 4.359, 8.837], [6.04, 6.974, 8.837], [8.305, 0.436, 8.837], [-0.755, 2.18, 7.063], [3.02, 3.487, 7.063], [0.0, 6.102, 7.063], [-3.02, 8.718, 7.063], [6.795, 4.795, 7.063], [3.775, 7.41, 7.063], [6.04, 0.872, 7.063]]}}], "run_times": ["starting structure from the learned potential PET-MAD (69 atoms): 37 s on 16 vCPUs (AMD EPYC).", "r²SCAN+rVV10 relaxation in our DFT code (69 atoms): 184 s on 16 vCPUs (AMD EPYC).", "r²SCAN+rVV10 single point in our DFT code (69 atoms): 122 s on 60 vCPUs (Intel Xeon).", "r²SCAN+rVV10 single points on the whole and its two parts in our DFT code (69 atoms): 287 s on 16 vCPUs (Intel Xeon)."]}